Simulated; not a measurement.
{"material": "Cd(0001) on TiO₂(101) (rutile structure)", "family": "metal films on oxides and halides", "design": {"metal": "Cd(0001)", "substrate": "TiO2(101)"}, "interface": "Cd(0001) on TiO₂(101) (rutile structure)", "metal_structure": "hcp", "model": "A clean film on a clean face, at 0 K. It is strained to a common cell with at least six of its atoms to a layer, and never to a smaller one or a multiple of that, even where the two lattices match, so it usually meets the face at many different sites. The work of adhesion is the work to part them, or twice the metal's surface energy if that is less. The contact angle follows from it by the Young–Dupré equation.", "method": "r²SCAN+rVV10 with PAW at 450 eV, in the DFT code. The learned potential PET-MAD searched for the face's reconstruction and the film's placing, and DFT relaxed the lowest that it found, with the ceramic's lower half held and the film's outer layers rigid. There is no dipole correction. The metal's surface energy is for the film's own strain, by r²SCAN+rVV10, with its own PAW datasets and a smooth cutoff centred on 390 eV. The crystal was strained in the plane as the film is, and its planes' spacing was relaxed. A slab of eight such planes, with one cell in the plane and so no room to reconstruct, was relaxed along its normal, and counted from that crystal. Left free, its planes had moved sideways by under 0.5 Å. With no strain that method gives 0.46 J/m², against 0.46 at 450 eV in the DFT code. Each material's crystal, the ceramic's surface energy and an insulator's band edges were calculated once beforehand, and aren't among this design's timed runs. The crystals and edges are from the DFT code, and a surface energy whose method isn't given above is from the DFT code.", "check_against_measurements": {"summary": "The work of adhesion was compared with published wetting, mostly read at second hand (Harding 1970, Ogino 1973, Li 1992, Gladkikh 2015, and others). Nearly all is of liquid drops, whose works were divided by 0.78, the median ratio of the liquids' measured tensions to the calculated surface energies. On 46 pairs, changes were 0.73 J/m² off, against 0.84 for predicting none, but changes of substrate alone were no better than predicting none, and Fe, Co and Ni on silica came out about 1 J/m² too low. So the least change is supported only for a change of metal. A single contact angle, fitted to all pairs, does better, at 0.60. Pairs that reacted in the laboratory were left out, though some are allowed here, such as Ti on MgO. The angle was not scored, and the height and the barrier are unchecked. Three pairs that were found later, on Y₂O₃ and BaTiO₃, were missed by 0.4 to 0.6 J/m², and leave those figures nearly as they are. Only 16 of the listed crystals were compared, so the rest are unchecked, as are films of Sb, Bi and compounds.", "properties": {"work of adhesion": {"bar": "missed, with an error in a change of 0.73 J/m² where at most 0.45 was allowed, and 73% of signs right where 80% were needed", "least_change_taken_as_resolved": "0.8 J/m²"}}, "failed": {"a work of adhesion's change between two substrates": "an error in a change of 0.68 J/m², against a bar of 0.45 and 0.60 for predicting no change"}}, "warnings": ["A barrier below about 1 eV may be no barrier at all, since r²SCAN's Fermi level stops near its own conduction edge, which lies up to 0.8 eV below HSE06's.", "There is no Hubbard U, and no spin unless the metal is a magnet, so electrons that pass to the oxide's cations are poorly described."], "caution": "Some of these results are doubtful; see the notes after them.", "work_of_adhesion_J_per_m2": 0.64, "work_to_part_J_per_m2": 0.64, "work_to_part_before_sides_relax_J_per_m2": 0.74, "work_to_part_by_PET_MAD_J_per_m2": 0.36, "given_back_as_sides_relax_J_per_m2": {"film": 0.01, "ceramic": 0.09}, "contact_angle_degrees": 77, "metal_surface_energy_J_per_m2": 0.52, "ceramic_surface_energy_mean_of_both_faces_J_per_m2": 1.44, "first_layer_above_highest_ceramic_atom_angstrom": 2.32, "first_layer_to_nearest_ceramic_atom": {"Cd–O": {"least_angstrom": 2.38, "mean_angstrom": 2.7, "film_atoms": 6, "film_atoms_near_the_least": 4, "near_means_within_angstrom": 0.35}, "Cd–Ti": {"least_angstrom": 3.44, "mean_angstrom": 3.56, "film_atoms": 6, "film_atoms_near_the_least": 6, "near_means_within_angstrom": 0.35}}, "in_the_top_angstrom_of_a_cell_of_the_bare_face": "2 O and 2 Ti", "area_angstrom2": 50.0, "film_principal_strains": [0.0602, 0.0292], "angle_as_laid_between_film_shortest_in_plane_bond_and_face_shortest_repeat_degrees": 0.0, "k_mesh": [5, 3, 1], "electron_barrier_with_HSE06_edges_eV": 0.37, "ceramic_HSE06_gap_on_its_mesh_eV": 3.39, "barrier_range_over_the_middle_atoms_eV": 0.55, "barrier_definition": "The bulk's HSE06 conduction edge, lined up on the electrostatic potential at the slab's middle atoms, less the slab's r²SCAN+rVV10 Fermi level. The range is the span of those atoms' line-ups. That span is between single sites of a thin, relaxed slab, and isn't the mean's error. In 173 test designs the innermost atoms alone moved the mean by at most about 0.25 eV.", "bulk_HSE06_and_r2SCAN_edges_seconds_on_16_CPUs": 7, "structure_relaxed_by_PET_MAD": {"cell_angstrom": [[-5.452, 0.0, 0.0], [0.0, -9.167, 0.0], [0.0, 0.0, 30.565]], "elements": ["O", "O", "O", "O", "Ti", "Ti", "Ti", "Ti", "O", "O", "O", "O", "O", "O", "O", "O", "Ti", "Ti", "Ti", "Ti", "O", "O", "O", "O", "O", "O", "O", "O", "Ti", "Ti", "Ti", "Ti", "O", "O", "O", "O", "O", "O", "O", "O", "Ti", "Ti", "Ti", "Ti", "O", "O", "O", "O", "Cd", "Cd", "Cd", "Cd", "Cd", "Cd", "Cd", "Cd", "Cd", "Cd", "Cd", "Cd", "Cd", "Cd", "Cd", "Cd", "Cd", "Cd", "Cd", "Cd", "Cd", "Cd", "Cd", "Cd"], "positions_angstrom": [[-4.374, -1.323, 5.5], [-4.374, -5.907, 5.5], [-1.648, -0.968, 5.5], [-1.648, -5.552, 5.5], [-3.099, -4.825, 6.308], [-3.099, -0.242, 6.308], [-0.374, -2.05, 6.308], [-0.374, -6.633, 6.308], [-2.025, -3.198, 6.947], [-2.025, -7.781, 6.947], [-4.751, -3.677, 6.947], [-4.751, -8.261, 6.947], [-0.508, -1.374, 7.987], [-0.508, -5.957, 7.987], [-3.234, -0.918, 7.987], [-3.234, -5.501, 7.987], [-4.836, -4.426, 8.648], [-4.836, -9.01, 8.648], [-2.11, -2.449, 8.649], [-2.11, -7.032, 8.649], [-3.622, -3.189, 9.462], [-3.622, -7.772, 9.462], [-0.896, -3.686, 9.462], [-0.896, -8.27, 9.462], [-2.098, -1.397, 10.452], [-2.094, -5.979, 10.464], [-4.82, -0.896, 10.462], [-4.824, -5.478, 10.45], [-0.886, -4.734, 11.216], [-0.89, -0.152, 11.233], [-3.612, -2.141, 11.212], [-3.617, -6.722, 11.231], [-5.194, -3.227, 11.93], [-5.213, -7.799, 11.933], [-2.469, -3.649, 11.928], [-2.488, -8.243, 11.932], [-3.721, -1.382, 12.996], [-3.715, -5.95, 12.958], [-0.988, -0.925, 12.958], [-0.995, -5.493, 12.996], [-2.629, -4.372, 13.562], [-2.662, -8.964, 13.57], [-5.353, -2.505, 13.564], [-5.387, -7.081, 13.573], [-1.348, -3.229, 14.452], [-1.316, -7.919, 14.453], [-4.073, -3.647, 14.454], [-4.041, -8.126, 14.454], [-1.454, -2.652, 16.801], [-4.044, -1.154, 17.119], [-1.321, -5.726, 17.119], [-4.184, -4.23, 16.798], [-1.198, -8.798, 16.836], [-3.924, -7.249, 16.832], [-2.252, -4.17, 19.596], [-4.978, -2.689, 19.598], [-2.203, -7.272, 19.609], [-4.916, -5.719, 19.679], [-2.192, -1.138, 19.681], [-4.929, -8.754, 19.605], [-1.335, -2.668, 22.28], [-4.061, -1.14, 22.28], [-1.335, -5.724, 22.28], [-4.061, -4.196, 22.28], [-1.335, -8.779, 22.28], [-4.061, -7.251, 22.28], [-2.244, -4.196, 25.065], [-4.969, -2.668, 25.065], [-2.244, -7.251, 25.065], [-4.969, -5.724, 25.065], [-2.244, -1.14, 25.065], [-4.969, -8.779, 25.065]]}, "structure_relaxed_by_DFT": {"cell_angstrom": [[-5.452, 0.0, 0.0], [0.0, -9.167, 0.0], [0.0, 0.0, 30.565]], "elements": ["O", "O", "O", "O", "Ti", "Ti", "Ti", "Ti", "O", "O", "O", "O", "O", "O", "O", "O", "Ti", "Ti", "Ti", "Ti", "O", "O", "O", "O", "O", "O", "O", "O", "Ti", "Ti", "Ti", "Ti", "O", "O", "O", "O", "O", "O", "O", "O", "Ti", "Ti", "Ti", "Ti", "O", "O", "O", "O", "Cd", "Cd", "Cd", "Cd", "Cd", "Cd", "Cd", "Cd", "Cd", "Cd", "Cd", "Cd", "Cd", "Cd", "Cd", "Cd", "Cd", "Cd", "Cd", "Cd", "Cd", "Cd", "Cd", "Cd"], "positions_angstrom": [[-4.374, -1.323, 5.5], [-4.374, -5.907, 5.5], [-1.648, -0.968, 5.5], [-1.648, -5.552, 5.5], [-3.099, -4.825, 6.308], [-3.099, -0.242, 6.308], [-0.374, -2.05, 6.308], [-0.374, -6.633, 6.308], [-2.025, -3.198, 6.947], [-2.025, -7.781, 6.947], [-4.751, -3.677, 6.947], [-4.751, -8.261, 6.947], [-0.508, -1.374, 7.987], [-0.508, -5.957, 7.987], [-3.234, -0.918, 7.987], [-3.234, -5.501, 7.987], [-4.836, -4.426, 8.648], [-4.836, -9.01, 8.648], [-2.11, -2.449, 8.649], [-2.11, -7.032, 8.649], [-3.622, -3.189, 9.462], [-3.622, -7.772, 9.462], [-0.896, -3.686, 9.462], [-0.896, -8.27, 9.462], [-2.089, -1.403, 10.42], [-2.087, -5.988, 10.427], [-4.813, -0.887, 10.427], [-4.815, -5.472, 10.42], [-0.894, -4.725, 11.22], [-0.897, -0.144, 11.224], [-3.62, -2.15, 11.221], [-3.623, -6.732, 11.225], [-5.202, -3.209, 11.919], [-5.21, -7.792, 11.929], [-2.476, -3.666, 11.92], [-2.484, -8.25, 11.929], [-3.701, -1.375, 12.961], [-3.7, -5.951, 12.939], [-0.974, -0.924, 12.939], [-0.975, -5.5, 12.961], [-2.63, -4.399, 13.575], [-2.648, -8.983, 13.582], [-5.356, -2.477, 13.574], [-5.374, -7.059, 13.581], [-1.339, -3.24, 14.421], [-1.299, -7.916, 14.44], [-4.065, -3.636, 14.421], [-4.025, -8.126, 14.44], [-1.412, -2.605, 16.716], [-4.069, -1.153, 16.838], [-1.344, -5.713, 16.839], [-4.138, -4.261, 16.718], [-1.272, -8.81, 16.729], [-3.998, -7.223, 16.73], [-2.24, -4.182, 19.392], [-4.965, -2.685, 19.393], [-2.213, -7.267, 19.378], [-4.938, -5.726, 19.516], [-2.213, -1.142, 19.517], [-4.939, -8.767, 19.377], [-1.34, -2.669, 22.088], [-4.066, -1.141, 22.088], [-1.34, -5.724, 22.088], [-4.066, -4.197, 22.088], [-1.34, -8.78, 22.088], [-4.066, -7.252, 22.088], [-2.249, -4.197, 24.874], [-4.975, -2.669, 24.874], [-2.249, -7.252, 24.874], [-4.975, -5.724, 24.874], [-2.249, -1.141, 24.874], [-4.975, -8.78, 24.874]]}, "notes_on_the_results": {"warnings": ["To fit the cell, the film's area is enlarged by over 5%. The metal's surface energy is that strained film's. The comparison with measurements used unstrained ones, so it doesn't test this one.", "The work to part, the contact angle and any cap on the work of adhesion are the strained film's too. A thick film or a drop would shed the strain, and its values would need a less strained cell."]}, "run_times": ["search of a film's placings with PET-MAD (72 atoms): 56 s on 16 vCPUs (AMD EPYC).", "r²SCAN+rVV10 relaxation of a slab, 5 runs (24 to 72 atoms): 34 to 194 s each on 16 vCPUs (AMD EPYC).", "r²SCAN+rVV10 levels of a slab (72 atoms): 70 s on 16 vCPUs (AMD EPYC).", "r²SCAN+rVV10 relaxation of a metal's crystal and slab, 4 runs (2 to 8 atoms): 20 to 90 s each on 16 vCPUs (AMD EPYC, Intel Xeon)."]}